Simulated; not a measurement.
{"material": "amorphous In₇₇Zn₂₃ oxide", "nominal_atomic_percent": {"In": 32.29, "O": 58.07, "Zn": 9.64}, "how_its_cells_were_made": "The learned potential PET-MAD-S 1.6 cooled 6 melts of about 99 atoms (starting temperature 3100 to 3600 K) at 69 to 79 K/ps, with its pressure corrected to DFT's, to 45% of their starting temperature, and then to 300 K in a few ps. VASP, in r²SCAN+rVV10 without spin, then relaxed each glass's atoms and volume at 0 K. Springs kept the hot anions from pairing. So fast a quench leaves more disorder than a real glass has, and the composition may really crystallise or unmix.", "cells": 6, "density": {"method": "The volume that VASP's r²SCAN+rVV10 gave after the learned potential's quench.", "known_error": "It was 4% from the measured density (root mean square) in 45 oxide glasses and dense films.", "g_per_cm3": 6.67}, "thermal_conductivity": {"method": "Calculated by the harmonic theory of Allen and Feldman, in r²SCAN+rVV10 without spin, by our plane-wave PAW DFT code. That relaxed each cell's atoms again at its volume, to 0.003 eV/Å, and found its force constants by perturbation theory, at 500 eV and Γ. They were interpolated to 4×4×4 wavevectors, with the long-ranged forces of the Born charges. A mode's diffusivity sums its couplings to the others by the heat flux, and we gave that sum's delta function a Gaussian's standard deviation of 0.96 to 0.99 meV, which is four spacings of the lower half of the modes. The modes have Bose–Einstein statistics, and the structure is frozen at every temperature. Anharmonicity, the long free paths of sound waves, any electrons' heat and a film's interfaces are left out.", "known_error": "It usually reads low, and it failed its check on films. For about 55 bulk oxide glasses at room temperature, it gave a median 0.8 of the measured value, and 0.65 to 1.1 for eight in ten. About a quarter of those were measured as diffusivities, which we multiplied by our own heat capacities. For 19 oxide and nitride films the median was 0.8 too, but that range was 0.5 to 1.6, and it predicted the changes between one laboratory's films no better than assuming none. In–Zn and In–Ga–Zn oxides read 0.45 to 0.75, and no oxide of Hf or Zr could be checked. Other temperatures are nearly unchecked, and the cold values can be much lower still, as Si₃N₄'s was at 100 K.", "numerical_tests": "In tests on three to fourteen oxide cells each, other k-points, a higher cutoff or HSE06 moved the value at 300 K by under 2%. Twice the atoms moved Al₂O₃'s by 2%, and SiO₂'s by −1 ± 8%. VASP's force constants, with our own sum, agreed within 3% in two cells.", "cautions": ["Some of these results are doubtful; see the notes after them."], "at_300_k_w_per_m_k": 0.798, "its_standard_error_over_the_cells": 0.02, "by_cell_at_300_k_w_per_m_k": {"1": 0.761, "2": 0.797, "3": 0.858, "4": 0.825, "5": 0.754, "6": 0.793}, "thermal_diffusivity_at_300_k_mm2_per_s": 0.315, "by_temperature_w_per_m_k": {"100 K": 0.462, "150 K": 0.599, "200 K": 0.693, "250 K": 0.755, "300 K": 0.798, "400 K": 0.848, "500 K": 0.875, "600 K": 0.891}, "notes_on_the_results": {"cautions": ["In cells 1 and 3, the Bragg reflections are near or over our limit for a glass, so there may be some crystalline order."]}}, "minimum_thermal_conductivity": {"method": "Cahill and Pohl's formula, for comparison, with the speeds of sound from Voigt's averages of VASP's r²SCAN+rVV10 elastic constants. For those a learned potential proposed how the ions follow a strain.", "known_error": "For about 75 oxides and nitrides, the value at 300 K was a median 1.0 times the measured one, and 0.7 to 1.6 for eight in ten. Such cells' Young's moduli average about a fifth under the measured ones, so the speeds are probably a tenth low.", "longitudinal_and_transverse_speeds_km_per_s": [5.0, 2.46], "at_300_k_w_per_m_k": 0.89, "at_high_temperature_w_per_m_k": 0.99}, "thermodynamics": {"method": "Our harmonic sums over the same r²SCAN+rVV10 modes of our DFT code, at constant volume.", "known_error": "They weren't checked against measurements. They leave out anharmonicity, expansion, the glass transition and the configurational entropy.", "heat_capacity_j_per_g_k": {"100 K": 0.176, "150 K": 0.253, "200 K": 0.31, "250 K": 0.351, "300 K": 0.38, "400 K": 0.415, "500 K": 0.434, "600 K": 0.445}, "vibrational_entropy_at_300_k_j_per_k_and_mole_of_atoms": 22.9, "zero_point_energy_mev_per_atom": 58.9}, "vibrations": {"method": "Our sums over the same harmonic r²SCAN+rVV10 modes and Allen–Feldman diffusivities of our DFT code, with the cells pooled. A participation ratio is 1 where all atoms share a mode's energy equally.", "known_error": "They weren't checked against measurements. In four cells of various glasses, VASP's wavenumbers agreed within about 5 cm⁻¹ (root mean square). So small a cell describes the lowest band poorly, and overstates a localised mode's participation ratio.", "columns": ["per cent of the modes", "their mean diffusivity in mm²/s", "per cent of the conductivity at 300 K", "their mean participation ratio at Γ", "per cent of the infrared intensity at Γ, by the Born charges of every cell"], "by_wavenumber_per_cm": {"0 to 50": [2.1, 0.824, 6.7, 0.22, 0.3], "50 to 100": [10.6, 0.455, 18.8, 0.3, 1.4], "100 to 150": [13.1, 0.41, 20.7, 0.32, 2.6], "150 to 200": [9.9, 0.375, 13.9, 0.36, 3.9], "200 to 250": [8.5, 0.255, 7.8, 0.35, 5.6], "250 to 300": [6.7, 0.167, 3.8, 0.3, 9.7], "300 to 350": [7.0, 0.216, 4.9, 0.25, 14.2], "350 to 400": [6.8, 0.26, 5.4, 0.27, 17.1], "400 to 450": [6.9, 0.268, 5.3, 0.27, 17.9], "450 to 500": [7.1, 0.26, 4.8, 0.28, 11.2], "500 to 550": [6.7, 0.231, 3.7, 0.25, 6.7], "550 to 600": [6.3, 0.191, 2.6, 0.21, 4.4], "600 to 650": [5.2, 0.134, 1.4, 0.14, 2.9], "650 to 700": [2.7, 0.054, 0.3, 0.07, 1.6], "700 to 750": [0.6, 0.021, 0.0, 0.03, 0.4]}}, "dielectric_response": {"method": "Perturbation theory in r²SCAN+rVV10 by our DFT code, on a shifted 2×2×2 mesh, with the ions' part from the harmonic modes at Γ. One soft mode can dominate that part in a cell, so these are medians over every cell.", "known_error": "These weren't themselves checked against measurements. In 356 oxide cells both constants were a median 2% above those of a method in VASP, whose static constant erred by about 25% against measured oxides. That one was 1.6 to 1.8 times too high for five of nine films with much La or Zr, and only 0.4 to 0.6 of the four highest measured constants, those of Nb₂O₅, SrTa₂O₆, LaLuO₃ and a bismuth borate.", "electronic_dielectric_constant": 4.54, "static_dielectric_constant": 16.0, "mean_born_charges_e": {"In": 3.23, "O": -2.15, "Zn": 2.16}}, "run_times": ["r²SCAN+rVV10 relaxation, perturbation theory with a field and Allen–Feldman sums in our DFT code, 6 runs (98 to 100 atoms): 588 to 729 s each on 16 vCPUs (AMD EPYC)."]}